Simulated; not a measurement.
{"formula": "ScTe", "space_group": "P6_3/mmc", "property": "plasma frequency and Fermi velocity", "method": {"name": "r²SCAN+rVV10", "program": "The DFT code and BoltzTraP2 26.3.1", "known_error": "In our tests on 28 metals, its plasma frequencies missed the measured ones by 13% in the median and were mostly too high, most of all in the magnets Fe and FeSn, at 1.7 and 2.6 times the measured."}, "notes": ["BoltzTraP2 interpolated the bands from 416 irreducible k-points. The sums over the Fermi surface are at 300 K, without spin–orbit coupling. The plasma frequency is Drude's, unscreened. All electrons are taken to have one mean free path λ, which isn't calculated. Correlations that make electrons heavier are left out."], "values": {"plasma_frequency_eV": 3.21, "rms_fermi_velocity_1e5_m_per_s": 3.83, "resistivity_times_mean_free_path_1e-16_ohm_m2": 19.1, "lowest_plasma_frequency_eV": 2.76, "highest_plasma_frequency_eV": 3.96, "resistivity_times_mean_free_path_along_best_axis_1e-16_ohm_m2": 12.4, "resistivity_times_mean_free_path_along_worst_axis_1e-16_ohm_m2": 26.2}, "structure": {"cell": {"a": 4.116, "c": 6.901}, "sites": [["Sc", "2a", 0, 0, 0], ["Te", "2c", "1/3", "2/3", 0.25]], "relaxed_in": "r²SCAN+rVV10", "starting_structure": "a calculated one from the Materials Project"}, "ground_state": {"method": "r²SCAN+rVV10", "program": "dft", "energy_above_hull_meV_per_atom": 0, "magnetic_order": "none"}, "notes_on_the_results": {"notes": ["The plasma frequency is 2.76 eV in the ab plane and 3.96 along c, with a root mean square of 3.21.", "The resistivity times λ is 26.2 × 10⁻¹⁶ Ω m² in the ab plane and 12.4 along c, with a harmonic mean of 19.1.", "The remaining notes are on the crystal's structure and ground state.", "Another structure of this formula, a measured one (COD 2018282) in space group P6_3/mmc too but with its atoms arranged differently, lies 17 meV per atom above the crystal."]}, "run_times": {"this_property": ["r²SCAN+rVV10 single point with band energies, 4 runs (4 atoms, 600 k-points): from 9 s (bands at 64 k-points) to 16 s (bands at 320 k-points) on 4 vCPUs (AMD EPYC), summing to 45 s.", "r²SCAN+rVV10 single point with band energies (4 atoms, 600 k-points, bands at 416 k-points): 9 s on 16 vCPUs (AMD EPYC).", "BoltzTraP2, band interpolation and Boltzmann transport, 3 runs (4 atoms, 5 bands): from 4 s (64 irreducible k-points) to 5 s (416 irreducible k-points) on 4 vCPUs (AMD EPYC), summing to 13 s.", "Together these used 6.3 vCPU-minutes."]}}